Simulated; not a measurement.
{"formula": "Ca5Sn3", "space_group": "P6_3/mcm", "property": "electric field gradients and quadrupole couplings", "method": {"name": "r²SCAN", "program": "dft", "known_error": "In our tests on 74 crystals, 83 quadrupole couplings of various elements lay typically 10% from the measured ones, and within 25% four times in five, though small ones can be far off."}, "notes": ["The gradients are for atoms at rest. Vzz is the tensor's principal value of largest size. A coupling is the size of eQVzz/h, for the isotope's tabulated quadrupole moment Q (Stone, IAEA, INDC(NDS)-0833, 2021). A site's number counts its element's sites in the structure's order.", "Spin–orbit coupling is left out, which can move the gradients at and beside Sn. In our tests it moved some heavy elements' by next to nothing, and Bi's in Bi₂Se₃ by over half."], "caution": "Some of these results are doubtful; see the notes after them.", "values": {"sites": {"Ca1": {"Vzz_1e21_V_per_m2": 0.36, "asymmetry": 0.0, "Vzz_axis": "along c (towards a neighbouring Ca)", "isotope": "43Ca", "quadrupole_coupling_size_MHz": 0.354, "highest_NQR_line_MHz": 0.076}, "Ca2": {"Vzz_1e21_V_per_m2": -2.48, "asymmetry": 0.14, "Vzz_axis": "at right angles to c", "isotope": "43Ca", "quadrupole_coupling_size_MHz": 2.45, "highest_NQR_line_MHz": 0.524}, "Sn": {"Vzz_1e21_V_per_m2": 20.0, "asymmetry": 0.64}}}, "structure": {"cell": {"a": 9.348, "c": 6.825}, "sites": [["Ca", "4d", "1/3", "2/3", 0], ["Ca", "6g", 0.2731, 0, 0.25], ["Sn", "6g", 0.6167, 0, 0.25]], "relaxed_in": "r²SCAN", "starting_structure": "a calculated one from the Open Quantum Materials Database"}, "ground_state": {"method": "r²SCAN", "program": "dft", "energy_above_hull_meV_per_atom": 47, "magnetic_order": "none"}, "notes_on_the_results": {"notes": ["At Sn, a coarser mesh of k-points may change the gradient by up to a quarter, or by 0.04 × 10²¹ V/m² where it is small.", "The remaining notes are on the crystal's structure and ground state.", "Another structure of this formula, one from the Materials Project in space group I4/mcm, lies 41 meV per atom below the crystal."]}, "run_times": {"this_property": ["r²SCAN single point with electric field gradients (16 atoms, 490 k-points): 20 s on 16 vCPUs (Intel Xeon).", "r²SCAN single point with electric field gradients (16 atoms, 216 k-points): 42 s on 4 vCPUs (Intel Xeon).", "Together these used 8.1 vCPU-minutes."]}}